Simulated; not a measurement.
{"formula": "Y3Ag2Au", "space_group": "P4/mmm", "property": "surface energy and work function", "of": {"face": "(1 0 0)", "terminations": ["3 Y, with Ag2Au at 1.81 Å beneath it as cut", "Ag2Au, with 3 Y at 1.81 Å beneath it as cut"]}, "method": {"name": "r²SCAN on a slab", "program": "dft", "known_error": "In our r²SCAN tests, work functions were 0.2 eV too low on average and up to 0.7 (37 faces of 16 crystals), and five elements' mean surface energies within 21% of measurement; compounds' are untested."}, "notes": ["The surface stress is rough: in our test on one face of a metal, it went from 0.8 to 1.9 N/m with the mesh and the thickness.", "The slab's two sides differ, so its energy and stress are their means, and any pair of numbers is in the order of the terminations.", "The slab is bare and stoichiometric. A learned potential (PET-OMat) chose its cut and starting positions, from which r²SCAN relaxed it, with its middle held. A reconstruction may have been missed, and no other thickness was tried.", "The values leave out spin–orbit coupling."], "caution": "The crystal's structure or ground state is in some doubt; see the notes after the results.", "values": {"mean_surface_energy_J_per_m2": 1.31, "work_function_eV": [3.29, 4.09], "mean_tensile_surface_stress_averaged_over_directions_N_per_m": 0.6, "outer_atoms_move_out_from_slab_middle_A": [{"Y": -0.11}, {"Ag": -0.08, "Au": -0.19}]}, "structure": {"cell": {"a": 3.611, "c": 10.832}, "sites": [["Y", "1a", 0, 0, 0], ["Y", "2g", 0, 0, 0.3378], ["Ag", "2h", 0.5, 0.5, 0.1666], ["Au", "1d", 0.5, 0.5, 0.5]], "relaxed_in": "r²SCAN", "starting_structure": "a calculated one from the Alexandria database", "slab": {"atoms": 24, "thickness_A": 14.4, "surface_cell": {"a": 3.61, "b": 10.83, "gamma": 90.0}}}, "ground_state": {"method": "r²SCAN", "program": "dft", "energy_above_hull_meV_per_atom": 9, "magnetic_order": "none"}, "notes_on_the_results": {"notes": ["The cut breaks 20.5 Y–Ag (3.13 to 3.16 Å), 10.2 Y–Au (3.10 Å), 7.7 Y–Y (3.61 Å), 5.1 Ag–Ag (3.61 Å) and 2.6 Au–Au (3.61 Å) bonds per nm², for the two new faces together.", "Another cut of this face gives 1.34 J/m².", "The remaining notes are on the crystal's structure and ground state.", "Another structure of this formula, one from Alexandria in space group P-3m1, lies 5 meV per atom below the crystal."]}, "run_times": {"this_property": ["The learned potential PET-OMat, first guess at the structure, which DFT may not use (6 atoms): 7 s on 4 vCPUs (Intel Xeon).", "The learned potential PET-OMat, screening and relaxations of candidate slabs, 3 runs (at most 112 atoms): from 27 s (1 face) to 2.4 min (14 faces) on 16 vCPUs, summing to 3.5 min.", "r²SCAN relaxation in a fixed cell, 3 runs (cell with vacuum): from 45 s (30 atoms, 30 k-points, 4 steps) to 2.7 min (48 atoms, 20 k-points, 5 steps) on 16 vCPUs, summing to 5.4 min.", "r²SCAN relaxation in a fixed cell, 2 runs (6 atoms, 100 k-points, cell with vacuum, 4 steps): 34 to 35 s each on 4 vCPUs (Intel Xeon).", "r²SCAN single point, 4 runs: from 15 s (12 atoms, 810 k-points) to 3.1 min (48 atoms, 45 k-points, cell with vacuum) on 16 vCPUs, summing to 6.2 min.", "r²SCAN single point, 5 runs (6 atoms): from 40 s (225 k-points, cell with vacuum) to 94 s (1,560 k-points) on 4 vCPUs (Intel Xeon), summing to 4.6 min.", "Together these used 4.4 vCPU-hours.", "These runs were for 5 cuts of its faces together."]}}